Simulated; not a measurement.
{"formula": "CsNaHgF6", "space_group": "P312", "property": "effective masses", "method": {"name": "r²SCAN without spin–orbit coupling or phonons, as the bare bands' conductivity masses, averaged over each edge's carriers at 300 K", "program": "The DFT code and BoltzTraP2 26.3.1"}, "notes": ["A carrier's mass is the harmonic mean over directions.", "The distance to the next band is the least at one k-point, among the states within 0.1 eV of the edge.", "Spin–orbit coupling on its heavy atoms can change the masses markedly.", "The moments are held in their order, which a real crystal may have lost at 300 K. Another order, even of nearly the same energy, can halve or double a heavy mass.", "Values are capped at 50 mₑ. A heavier mass is only rough, and the interpolation's noise can make it far too light.", "The remaining notes are on the crystal's structure and ground state.", "The gap of a halide in r²SCAN is typically 25 to 35% too narrow, by our tests.", "r²SCAN can choose the wrong magnetic order, or give one to a crystal that really has none."], "caution": "Some of these results are doubtful; see the notes after them.", "structure": {"cell": {"a": 5.86, "c": 6.39}, "sites": [["Cs", "1a", 0, 0, 0], ["Na", "1d", "1/3", "2/3", 0.5], ["Hg", "1f", "2/3", "1/3", 0.5], ["F", "6l", 0.3864, 0.0285, 0.6832]], "relaxed_in": "r²SCAN", "starting_structure": "a calculated one from the Alexandria database"}, "values": {"electron_mass_mₑ": 27, "electron_masses_by_direction_mₑ": {"in the ab plane": 18, "along c": "over 50"}, "electron_density_of_states_mass_mₑ": 16, "effective_density_of_conduction_states_at_300_K_per_cm3": 1.6e+21, "distance_to_the_next_conduction_band_of_its_spin_eV": 0.0, "hole_mass_mₑ": "over 50", "hole_masses_by_direction_mₑ": {"in the ab plane": 44, "along c": "over 50"}, "hole_density_of_states_mass_mₑ": 24, "effective_density_of_valence_states_at_300_K_per_cm3": 3e+21, "distance_to_the_next_valence_band_of_its_spin_eV": 0.0}, "ground_state": {"method": "r²SCAN", "program": "dft", "energy_above_hull_meV_per_atom": 24, "magnetic_order": "antiferromagnetic", "kind_of_order_is_decided_in_this_method": false}, "notes_on_the_results": {"notes": ["Electrons: 17.8 mₑ in the ab plane and 20000 along c, with a harmonic mean of 26.7. Their density-of-states mass, with all bands and valleys, is 16.1 mₑ. At the edge's own wavevector, the next band of its spin lies 0.11 eV higher. Among the states within 0.1 eV of the edge, that vertical distance falls to zero.", "Holes: 44.0 mₑ in the ab plane and 1200 along c, with a harmonic mean of 65. Their density-of-states mass, with all bands and valleys, is 24.5 mₑ. At the edge's own wavevector, the next band of its spin lies 0.09 eV lower. Among the states within 0.1 eV of the edge, that vertical distance falls to zero.", "The gap of these bands, 1.27 eV, is well under HSE06's, 2.60, so their edges may be other states than the real ones, or have other shapes.", "The magnetic cell is twice as large as the crystal's primitive cell. That folds the bands, so the next band can be the same one, brought from another wavevector.", "The remaining notes are on the crystal's structure and ground state.", "The magnetic order is undecided, since the lowest states are too close to rank with confidence.", "The gap depends on the order: in r²SCAN and on the same k-points, another state, with a net moment of 2.0 μB per formula unit, has a gap that is 0.08 eV narrower."], "on_the_method": {"known_error": "We have no test on magnets or on bands as narrow as its electrons' and holes', whose masses depend strongly on the functional, and whose real carriers often hop as small polarons."}}, "run_times": {"this_property": ["r²SCAN single point with band energies, 5 runs (18 atoms, 147 k-points, spin-polarised): from 15 s (bands at 2 k-points) to 3.0 min (bands at 320 k-points) on 16 vCPUs (Intel Xeon), summing to 6.6 min.", "BoltzTraP2, band interpolation and Boltzmann transport (18 atoms, 8 bands, 36 irreducible k-points): 3 s on 4 vCPUs (AMD EPYC).", "Together these used 1.8 vCPU-hours."]}}